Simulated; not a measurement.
{"formula": "BaAu2Zn2In", "space_group": "P-3m1", "property": "optical response and colour of a metal", "method": {"name": "r²SCAN", "program": "dft", "known_error": "In our tests on 21 metals, its reflectance near 633 nm missed the measured one by 4 percentage points in the median, but by 19 to 28 in copper, TiN and AuAl₂, and in an earlier test by 38 in VN."}, "notes": ["The spectrum is that of independent particles, without local fields or spin–orbit coupling. The free electrons' damping isn't calculated, but taken as 0.1 eV. The transitions between bands are smeared by 0.1 eV, and their lifetimes, which would smooth peaks and dips, are left out.", "A reflectance is a flat surface's at normal incidence, and the colour is that of its mirror reflection in daylight. They and ε are means over polarisations. The film is free-standing and has that mean ε, and the sunlight is AM1.5G. The sphere is far smaller than the wavelength, and a value for a range is a mean over photon energy. The dip is the lowest clear local minimum from 390 to 750 nm, and its place is only rough.", "r²SCAN puts the filled d bands of Au too high, so any transitions from them begin too low, in a true metal by some tenths of an eV.", "The lowest plasmon is taken as the first energy at which ε₁ rises through zero with an ε₂ under 2, or under 5 if that zero is sharp. The strongest peak of energy loss can lie far higher. Over 8 eV ε₁ often grazes zero, so the plasmon can be many eV wide, and another zero could have counted. Its energy hasn't been tested against measurement."], "structure": {"cell": {"a": 4.517, "c": 7.824}, "sites": [["Ba", "1a", 0, 0, 0], ["Au", "2d", "1/3", "2/3", 0.3094], ["Zn", "2d", "1/3", "2/3", 0.6868], ["In", "1b", 0, 0, 0.5]], "relaxed_in": "r²SCAN", "starting_structure": "a calculated one from the Alexandria database"}, "values": {"unscreened_plasma_energy_of_free_electrons_eV": 5.53, "least_unscreened_plasma_energy_over_polarisations_eV": 1.36, "polarisation_of_plasmon_and_onset": "across c", "lowest_plasmon_eV": 8.94, "interband_onset_eV": null, "reflectance_percent": {"450 nm": 68, "550 nm": 63, "633 nm": 63, "650 nm": 64}, "permittivity_at_633_nm": {"ε1": -2.3, "ε2": 19}, "dip_in_reflectance": {"wavelength_nm": 530, "reflectance_percent": 62}, "interband_ε2": {"0.5 eV": 41, "0.75 eV": 22, "1 eV": 21, "1.25 eV": 20, "1.5 eV": 16, "2 eV": 19, "3 eV": 8.1, "5 eV": 4.1}, "plasmonic_quality_−ε1/ε2_at_633_nm": 0.12, "colour_CIELAB": {"L*": 84, "a*": 1, "b*": -4, "C*": 4}, "sunlight_absorbed_by_an_opaque_piece_percent": 33, "daylight_through_a_10_nm_film_percent": 22, "width_of_hyperbolic_range_eV": 1.23, "absorption_of_a_small_sphere_in_water_um2_per_um3": {"400 to 700 nm": 14, "700 to 1350 nm": 3.3}, "mean_interband_ε2_from_800_to_2500_nm": 22}, "ground_state": {"method": "r²SCAN", "program": "dft", "energy_above_hull_meV_per_atom": 70, "magnetic_order": "none"}, "notes_on_the_results": {"notes": ["The free electrons' plasma energy is 5.53 eV (6.7 across c and 1.4 along c). The plasmon is given for light polarised across c, where the crystal conducts best. With the transitions between bands, the lowest plasmon lies at 8.94 eV, where that polarisation's ε₁ rises through zero and ε₂, with the free electrons' part, is 1.7.", "For light polarised across c, the ε₂ of the transitions between bands is already over 1 at 0.3 eV, the lowest energy that is looked at, so no onset is given. A clear window, in which it stays under 1 just above the plasmon, is looked for only where the plasmon lies under 5 eV.", "At 633 nm, by axis, ε is −12 + 15i across c and 17 + 26i along c. Depending on the polarisation, it reflects 68% across c and 53% along c, a contrast of 15 points.", "The absorption of a small sphere of it in water has no strong, clear peak between 0.5 and 5 eV, but rises to 108 μm² per μm³ by 5 eV. The sphere's plasmon needs ε₁ near −3.5 and a small ε₂.", "From 0.42 eV to 1.65 eV the crystal is hyperbolic: ε₁ is negative for one polarisation and positive for another, and in both larger in size than ε₂. The loss matters least at 0.88 eV, where ε is −59 + 34i across c and 20 + 12i along c. Its lower end is set by the positive ε₁, and just beyond it ε is 16 + 16i along c. Its upper end is set by the negative ε₁, and just beyond it ε is −17 + 17i across c."]}, "run_times": {"this_property": ["r²SCAN single point with independent-particle optics (6 atoms, 450 k-points, 89 bands, k·p interpolation between the k-points): 59 s on 4 vCPUs (AMD EPYC)."]}}